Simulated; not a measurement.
{"material": "amorphous Si₇₅Al₂₅ oxide", "family": "silicate glasses and oxynitrides", "design": {"base": "Si", "second": "Al", "second_percent": 25, "third": null, "third_percent": 0, "fourth": null, "fourth_percent": 0, "nitrogen": 0}, "nominal_atomic_percent": {"Al": 8.7, "O": 65.22, "Si": 26.09}, "method": "One cell of this glass, which learned potentials quenched from the melt and DFT then relaxed. One cell's values scatter about the glass's. Springs kept the hot anions from pairing. So fast a quench leaves more disorder than a real glass has, and the composition may really crystallise or unmix. VASP then calculated the cells in r²SCAN+rVV10 at one k-point, without spin. A learned potential proposes how the ions follow a strain or a field, and directions in which it slides are pinned. That can leave one cell's modulus a fifth too high. The moduli are Voigt's averages, an upper bound. Neighbours are counted within 1.32 times the cation's usual distance to its three nearest anions, and their means are over the cations. The mean bond length averages each kind of bond's median. The formation energy is from the elements' crystals and molecules, with no correction. The electrons' responses are plain r²SCAN's. The spectrum is of independent electrons on a finer mesh, with the empty bands raised by HSE06's shift. Tauc's line is fitted where α is 30,000 to 200,000 per cm, and no gap is given where it ends well below the cells' lowest transitions. The index is at 633 nm, from ε∞ in a finite field, with that spectrum's dispersion.", "check_against_measurements": {"summary": "Against measurements on dense films and bulk glasses of oxides and oxynitrides, this method's mean error, and its root-mean-square error in a change, were: density 1% low and 5% (45 cases); Young's modulus 18% low and 21% (29 cases); index 1% high and 3% (34 cases); dielectric constant κ 3% low and 37% (76 cases); Tauc gap 13% low and 23% (31 cases, and 1 with no value). Over amorphous materials of all sorts, they were 1% high and 2% for 50 bond lengths, and 1% high and 13% for 53 coordination numbers. No formation energy or thermal conductivity was compared.", "properties": {"density": {"bar": "met", "least_change_taken_as_resolved": "12%"}, "Young's modulus": {"bar": "missed, with an error in a change of 21% (23% among films), against a bar of 11% and 64% for predicting no change", "least_change_taken_as_resolved": "26%"}, "refractive index": {"bar": "missed, with an error in a change of 4.1% among films, against a bar of 3.5% and 19% for predicting no change", "least_change_taken_as_resolved": "7%"}, "dielectric constant κ": {"bar": "missed, with an error in a change of 37% (45% among films), against a bar of 15% and 90% for predicting no change", "least_change_taken_as_resolved": "57%"}, "Tauc gap": {"bar": "missed, with an error in a change of 23%, against a bar of 9% and 39% for predicting no change", "least_change_taken_as_resolved": "26%"}, "mean bond length": {"bar": "missed, with an error in a change of 2.7% among films, against a bar of 2% and 22% for predicting no change", "least_change_taken_as_resolved": "4%"}, "mean coordination number": {"bar": "missed, with an error in a change of 13% (15% among films), against a bar of 10% and 69% for predicting no change", "least_change_taken_as_resolved": "17%"}}}, "atoms_in_the_cell": {"Al": 10, "O": 67, "Si": 26}, "density_g_per_cm3": 2.386, "youngs_modulus_gpa": 76.762, "mean_coordination": 4.0, "mean_bond_length_angstrom": 1.652, "formation_energy_ev_per_atom": -3.02, "static_dielectric_constant": 4.812, "refractive_index": 1.505, "tauc_gap_ev": 6.816, "bulk_modulus_gpa": 48.787, "shear_modulus_gpa": 31.008, "electronic_dielectric_constant": 2.241, "hse06_gap_between_levels_at_gamma_ev": 6.449, "failures": [], "structure_from_the_learned_potential": {"cubic_cell_side_angstrom": 11.347, "positions_angstrom": {"Al": [[10.924, 8.662, 0.303], [5.343, 4.693, 1.418], [8.456, 3.816, 8.988], [6.014, 7.288, 1.447], [7.614, 10.924, 3.226], [10.054, 8.429, 6.931], [7.785, 7.848, 5.37], [5.696, 5.581, 5.68], [10.871, 1.086, 8.215], [9.893, 5.685, 6.812]], "O": [[10.515, 1.22, 0.457], [7.027, 5.018, 4.783], [7.172, 8.128, 0.551], [5.001, 8.197, 2.47], [4.192, 10.69, 2.957], [4.543, 5.506, 9.247], [8.583, 2.482, 5.073], [8.856, 7.074, 6.557], [8.929, 4.512, 3.226], [3.455, 0.972, 9.126], [6.187, 3.243, 1.033], [9.135, 9.512, 10.778], [0.2, 4.685, 10.608], [4.545, 1.538, 4.471], [5.627, 9.857, 6.925], [0.494, 0.532, 2.513], [3.032, 0.825, 6.548], [5.39, 1.143, 10.989], [0.125, 0.476, 5.015], [3.913, 7.992, 9.949], [1.896, 4.731, 3.897], [8.309, 2.647, 7.72], [1.199, 5.683, 1.575], [10.041, 9.338, 8.411], [2.16, 5.978, 6.164], [4.186, 8.931, 4.893], [5.064, 6.217, 0.342], [9.738, 0.668, 6.758], [9.62, 0.46, 9.524], [2.556, 5.89, 10.795], [7.605, 10.402, 8.618], [1.075, 5.0, 8.218], [9.17, 3.02, 10.341], [10.606, 9.51, 5.704], [7.178, 0.587, 6.453], [7.068, 4.729, 9.333], [1.682, 3.175, 1.683], [3.822, 1.687, 1.9], [11.183, 6.941, 7.014], [6.12, 7.403, 5.845], [8.077, 9.388, 6.232], [9.841, 4.886, 8.449], [11.258, 2.691, 8.688], [6.453, 9.869, 3.982], [2.034, 1.838, 4.201], [3.132, 3.434, 5.873], [1.851, 7.576, 8.385], [0.353, 7.318, 10.977], [5.669, 4.67, 7.096], [8.12, 7.165, 3.8], [6.622, 5.731, 2.226], [6.253, 0.921, 2.368], [4.114, 7.802, 7.332], [0.367, 10.159, 0.443], [10.839, 2.726, 3.746], [8.964, 11.206, 4.286], [10.14, 4.531, 5.596], [1.0, 0.248, 8.139], [3.756, 4.65, 2.041], [3.014, 9.978, 8.243], [5.177, 2.94, 9.009], [4.261, 5.568, 4.763], [3.418, 2.856, 10.968], [7.88, 1.216, 0.285], [8.108, 10.325, 1.728], [9.725, 8.229, 1.451], [1.798, 0.954, 0.306]], "Si": [[9.054, 10.196, 9.307], [7.125, 10.416, 7.044], [5.634, 4.47, 8.656], [4.646, 0.882, 2.994], [8.365, 1.699, 6.467], [9.269, 1.544, 10.879], [4.982, 8.544, 6.23], [1.03, 5.915, 11.322], [6.415, 1.683, 0.79], [2.66, 2.181, 0.886], [2.877, 4.91, 5.176], [4.372, 1.963, 9.982], [1.321, 6.389, 7.446], [2.594, 0.192, 8.002], [4.962, 9.377, 3.528], [9.622, 3.588, 4.404], [2.173, 4.609, 2.316], [0.517, 1.469, 3.817], [3.179, 1.901, 5.343], [8.436, 9.013, 0.911], [4.008, 6.426, 10.428], [10.153, 10.988, 5.342], [0.439, 0.322, 0.922], [7.737, 5.613, 3.492], [3.219, 8.421, 8.53], [11.292, 4.235, 9.076]]}}, "structure_relaxed_by_dft": {"cubic_cell_side_angstrom": 11.298, "positions_angstrom": {"Al": [[10.853, 8.629, 0.275], [5.31, 4.653, 1.421], [8.415, 3.828, 8.954], [5.98, 7.234, 1.44], [7.557, 10.878, 3.216], [10.016, 8.394, 6.888], [7.751, 7.838, 5.326], [5.691, 5.562, 5.649], [10.813, 1.067, 8.172], [9.855, 5.662, 6.771]], "O": [[10.49, 1.229, 0.459], [7.046, 5.01, 4.778], [7.156, 8.042, 0.539], [4.966, 8.158, 2.446], [4.144, 10.651, 2.953], [4.482, 5.455, 9.199], [8.552, 2.477, 5.03], [8.819, 7.045, 6.502], [8.918, 4.509, 3.186], [3.427, 0.989, 9.081], [6.164, 3.214, 1.027], [9.11, 9.452, 10.739], [0.191, 4.636, 10.574], [4.559, 1.551, 4.465], [5.584, 9.822, 6.892], [0.515, 0.498, 2.505], [3.028, 0.805, 6.513], [5.358, 1.102, 10.946], [0.118, 0.509, 5.013], [3.908, 7.951, 9.938], [1.869, 4.714, 3.901], [8.257, 2.671, 7.679], [1.167, 5.68, 1.584], [10.003, 9.306, 8.365], [2.184, 5.977, 6.149], [4.134, 8.871, 4.877], [5.04, 6.157, 0.343], [9.672, 0.662, 6.734], [9.582, 0.458, 9.486], [2.524, 5.857, 10.76], [7.56, 10.355, 8.594], [1.082, 4.974, 8.184], [9.12, 3.019, 10.298], [10.566, 9.466, 5.657], [7.121, 0.607, 6.431], [7.036, 4.766, 9.288], [1.653, 3.166, 1.676], [3.819, 1.704, 1.898], [11.141, 6.916, 6.976], [6.098, 7.374, 5.809], [8.045, 9.363, 6.207], [9.802, 4.875, 8.407], [11.207, 2.667, 8.634], [6.404, 9.821, 3.982], [2.051, 1.828, 4.173], [3.117, 3.426, 5.87], [1.842, 7.549, 8.374], [0.302, 7.27, 10.892], [5.636, 4.638, 7.053], [8.081, 7.165, 3.751], [6.583, 5.689, 2.226], [6.232, 0.903, 2.37], [4.114, 7.749, 7.332], [0.372, 10.109, 0.411], [10.809, 2.718, 3.691], [8.917, 11.169, 4.253], [10.126, 4.503, 5.567], [0.984, 0.223, 8.096], [3.724, 4.628, 2.045], [3.018, 9.934, 8.224], [5.211, 2.914, 8.986], [4.263, 5.535, 4.721], [3.423, 2.871, 10.921], [7.853, 1.187, 0.281], [8.029, 10.266, 1.717], [9.7, 8.199, 1.474], [1.816, 0.95, 0.296]], "Si": [[9.014, 10.149, 9.273], [7.081, 10.384, 7.018], [5.609, 4.454, 8.617], [4.625, 0.885, 2.991], [8.315, 1.712, 6.432], [9.239, 1.544, 10.837], [4.949, 8.498, 6.209], [0.995, 5.886, 11.278], [6.389, 1.651, 0.788], [2.655, 2.191, 0.882], [2.875, 4.896, 5.16], [4.363, 1.954, 9.941], [1.324, 6.369, 7.422], [2.579, 0.185, 7.966], [4.912, 9.33, 3.517], [9.601, 3.577, 4.363], [2.139, 4.6, 2.318], [0.533, 1.461, 3.789], [3.183, 1.897, 5.328], [8.397, 8.951, 0.924], [3.978, 6.376, 10.393], [10.103, 10.947, 5.311], [0.458, 0.314, 0.909], [7.723, 5.602, 3.463], [3.216, 8.381, 8.522], [11.244, 4.208, 9.035]]}}, "run_times": ["melt and quench on the learned potential PET-MAD-S 1.6, 6 runs (98 to 103 atoms): 2,923 to 7,748 s each on 4 vCPUs (AMD EPYC, Intel Xeon).", "r²SCAN+rVV10 relaxation in VASP, 6 runs (98 to 103 atoms): 267 to 566 s each on 16 vCPUs (AMD EPYC, Intel Xeon).", "r²SCAN response to a field in VASP, 4 runs (98 to 103 atoms): 607 to 1,367 s each on 16 vCPUs (AMD EPYC, Intel Xeon).", "r²SCAN+rVV10 force constants in VASP, 4 runs (98 to 103 atoms): 367 to 685 s each on 16 vCPUs (AMD EPYC, Intel Xeon).", "r²SCAN+rVV10 elastic constants in VASP, 6 runs (98 to 103 atoms): 720 to 967 s each on 16 vCPUs (AMD EPYC, Intel Xeon).", "HSE06 levels in VASP, 4 runs (98 to 103 atoms): 103 to 163 s each on 16 vCPUs (AMD EPYC, Intel Xeon).", "r²SCAN optical spectrum in VASP, 4 runs (98 to 103 atoms): 388 to 460 s each on 16 vCPUs (Intel Xeon).", "r²SCAN response to a field in VASP (again, by damped steps, as the Born charges had missed their sum rule), 3 runs (98 to 103 atoms): 892 to 2,773 s each on 16 vCPUs (AMD EPYC, Intel Xeon)."]}